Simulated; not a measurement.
{"formula": "Sm3Ga5O12", "space_group": "Ia-3d", "property": "lattice thermal conductivity", "of": {"temperature_K": 600}, "method": {"name": "the phonons' Boltzmann equation with three-phonon, four-phonon and isotope scattering, and wave-like tunnelling between branches, on forces from r²SCAN", "program": "Our DFT code, phono3py 4.13 and FourPhonon 1.3, with our own scripts for the force constants", "known_error": "Our test against measurement left out runs that failed such a check."}, "notes": ["The crystal is taken as perfectly ordered, and any mixing of its elements on one kind of site, as in a solid solution, would usually lower the conductivity, and greatly if their masses differ widely.", "The 4f levels of Sm, which scatter phonons and hold heat in a real crystal, are left out.", "An element's sites are numbered in the order in which the structure lists them.", "Wavevectors q are in the reciprocal axes of the conventional cell.", "Our tests of these vibrations against measurement had no crystal with a partly filled 4f shell in the core.", "The remaining notes are on the crystal's structure and ground state.", "Sm is calculated as trivalent, with its 4f electrons held in the core, so their moment and levels are left out. Its PAW file is pslibrary's, regenerated with an added f projector that was set by agreement with VASP.", "Sm's empty 4f level may really lie below the conduction band, and narrow the gap.", "The gap in r²SCAN is usually too narrow, unless a real 4f level lies inside it."], "caution": "Some of these results are doubtful; see the notes after them.", "structure": {"cell": {"a": 12.428}, "sites": [["Sm", "24c", 0.125, 0, 0.25], ["Ga", "16a", 0, 0, 0], ["Ga", "24d", 0.375, 0, 0.25], ["O", "96h", 0.0293, 0.0533, 0.6489]], "relaxed_in": "r²SCAN", "starting_structure": "a calculated one from the Materials Project"}, "values": {"conductivity_W_per_m_K": null}, "ground_state": {"method": "r²SCAN", "program": "our DFT code", "energy_above_hull_meV_per_atom": 0, "magnetic_order_without_4f_moments": "none"}, "notes_on_the_results": {"notes": ["The conductivity isn't settled, since the mesh of phonons is too coarse for it.", "The solution itself came to 3.75 W/(m K), as a mean over directions. That and the figures below may be far off, and count as no values. The force constants were fitted to the forces in 18 randomly displaced supercells, with Born charges found by perturbation theory in our DFT code with r²SCAN.", "The heat capacity is 3.21 MJ/(m³ K). In displacements as large as classical thermal motion's, the cubic forces are 21% of the harmonic ones. The strongest bonds set that figure, which says little of a loosely held atom. Over all the modes, most of which carry little heat, the phonons' widths are on average 4.0% of their frequencies. Four-phonon collisions make 7% of the scattering of those that carry the heat.", "Half of the heat is carried by phonons below 46 cm⁻¹, and nine tenths below 94, in a spectrum that reaches 727. Half is carried by free paths of over 82 nm, in modes that hold 0.13% of the heat capacity. Half is carried by phonons that are faster than 3.3 km/s, and half by those that live longer than 18 ps. These medians follow whichever modes still carry the heat, so more scattering can raise them.", "By frequency, 33% of the heat is carried below 40 cm⁻¹, and from there, in steps of 20 cm⁻¹, the shares are 44, 8, 6, 1, 2, 1 and 1%, with 4% above 180. By branch, counted from the lowest at each wavevector, the first 6 carry 20, 39, 24, 4, 1 and 1%, and the other 234 together 11%.", "These are the 8 modes with the largest shares of the heat on this mesh of 125 wavevectors, each with its number of equivalent wavevectors, its frequency, speed and lifetime, and their joint share: branch 2 at q = (1/5, 1/5, 0), ×12, 27 cm⁻¹, 3.5 km/s, 75 ps, 23.5%; branch 3 at q = (1/5, 1/5, 0), ×12, 49 cm⁻¹, 6.3 km/s, 19 ps, 19.8%; branch 1 at q = (2/5, 1/5, 1/5), ×24, 45 cm⁻¹, 3.2 km/s, 18 ps, 7.0%; branch 2 at q = (2/5, 1/5, 1/5), ×24, 45 cm⁻¹, 3.2 km/s, 14 ps, 5.8%; branch 2 at q = (2/5, 0, 0), ×6, 37 cm⁻¹, 3.3 km/s, 36 ps, 4.2%; branch 1 at q = (2/5, 0, 0), ×6, 37 cm⁻¹, 3.3 km/s, 36 ps, 4.2%; branch 1 at q = (3/5, 1/5, 0), ×24, 57 cm⁻¹, 2.9 km/s, 13 ps, 3.6%; branch 3 at q = (2/5, 0, 0), ×6, 68 cm⁻¹, 5.9 km/s, 8.0 ps, 3.1%. The modes nearest Γ also stand for the longer waves that the mesh misses, so their shares, and those of the lowest frequencies, depend on the mesh.", "It would be 6% higher without four-phonon scattering, 7% higher with one isotope of each element, and the same by relaxation times. Tunnelling between modes gives 24% of it, or 0.91 W/(m K), which is left out of the shares of the heat above. Our own correction for the longest sound waves, which phono3py's mesh samples poorly, gives 18% of the conductivity. In grains of 100 nm, whose walls scatter every phonon, it is 2.41 W/(m K), or 64% as much. That includes 0.91 W/(m K) of tunnelling, which was calculated again with the walls' scattering added to the modes' widths. Of the heat in those grains, tunnelling aside, half is carried below 52 cm⁻¹ and nine tenths below 155, and the lowest three branches carry 71%. Tunnelling isn't calculated again for the mean values without four-phonon scattering and with one isotope of each element, but is held at 0.91 W/(m K).", "By the fitted force constants, the lowest optical mode at Γ is 86 cm⁻¹, with 80% of its kinetic energy on Sm and 13% on Ga (12% on Ga1); and the lowest mode of the waves that double the cell, at N, is 63 cm⁻¹, moving the atoms mostly across the wavevector, with 57% of its kinetic energy on Sm, 29% on Ga (16% on Ga2 and 13% on Ga1) and 14% on O. A mode can be low because its atoms are heavy, so these shares needn't show which atom is held most loosely.", "A separate calculation of its harmonic spectrum, by frozen waves, found no imaginary mode at its own wavevectors."]}, "run_times": {"this_property": ["Drawing of randomly displaced supercells: 6 s on 4 vCPUs (AMD EPYC).", "Our DFT code, r²SCAN single point, 22 runs: from 24 s (240 atoms, 2 k-points) to 4.9 min (400 atoms, 2 k-points) on 16 vCPUs, summing to 31 min.", "Our DFT code, r²SCAN DFPT permittivity and Born charges with their ground state (80 atoms, 3×3×3 k-mesh): 5.4 min on 16 vCPUs (AMD EPYC).", "phono3py and FourPhonon, phonon Boltzmann transport with three-phonon scattering and randomly sampled four-phonon processes, after a fit of force constants to given forces (80 atoms, 125 three-phonon q-points): 7.9 min on 32 vCPUs (AMD EPYC).", "Together these used 14 vCPU-hours."]}}